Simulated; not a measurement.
{"formula": "Y2Ni2B2CN", "space_group": "P4mm", "property": "orbital make-up of the electronic states", "method": {"name": "r²SCAN, with Löwdin's projections of the states", "program": "our DFT code", "known_error": "In our tests on 61 crystals, our DFT code and VASP agreed within 0.05 eV on a centre and 1 point on a share nine times in ten, but another choice of orbitals often changes a share by 10 to 60% of itself, and typically moves a centre by 0.1 eV, or by 0.3 for an early metal's d and 0.7 for a metal's p."}, "notes": ["Our DFT code projects the states on free atoms' orbitals, made orthogonal by Löwdin's method, and our own script averages over energy, so counts and shares are approximate.", "A shell's centre is the mean energy of the middle 80% of its filled states, over all its element's atoms, and its marks are the means around their 10% and 90% points. Its count includes its share of the bonds, so a formally empty shell has one too.", "What a shell has below the lowest energy that is counted, as in the 2s bands of N, O and F, is left out, so its count can be short.", "Energies are from the Fermi level, and states are counted down to −12 eV. A shell may have gaps between its marks, so its centre is a mean and needn't be a level. Weight in a distant band can pull a mark far out, and the centre too.", "Densities of states are of both spins, and are converged to about 5%, except beside narrow peaks and in dips. Those at the Fermi level are averaged over about 0.1 eV, so beside a steep edge they take in its tail.", "The rest of the states lies in shells that aren't named, such as most elements' outer s, or in no orbital, as between the atoms. Most metals' empty p shells aren't projected on, so their neighbours' counts and shares take in part of that weight.", "The d shell of Y is wide enough to take in part of the neighbours' states, so its weight in the filled states and at the Fermi level can be too high."], "values": {"filled_shells": {"Y 4d": {"electrons_per_atom": 1.7, "centre_eV": -3.49, "lower_mark_eV": -7.1, "upper_mark_eV": -0.8}, "Ni 3d": {"electrons_per_atom": 8.8, "centre_eV": -2.55, "lower_mark_eV": -4.6, "upper_mark_eV": -1.4}, "B 2p": {"electrons_per_atom": 2.4, "centre_eV": -4.67, "lower_mark_eV": -7.4, "upper_mark_eV": -1.7}, "C 2p": {"electrons_per_atom": 3.2, "centre_eV": -3.05, "lower_mark_eV": -5.4, "upper_mark_eV": -1.2}, "N 2p": {"electrons_per_atom": 4.1, "centre_eV": -4.8, "lower_mark_eV": -7.1, "upper_mark_eV": -2.3}}, "states_at_the_fermi_level_per_eV_per_atom": 0.39, "mean_states_per_eV_per_atom_in_ranges_from_the_fermi_level": {"−1.5 to 0 eV": 0.31, "−0.3 to 0 eV": 0.28, "0 to 0.3 eV": 0.38, "0 to 1.5 eV": 0.35}, "shares_at_the_fermi_level_percent": {"Ni 3d": 37, "Y 4d": 26, "B 2p": 14, "C 2p": 5, "N 2p": 3, "the rest": 14}, "states_at_the_fermi_level_per_eV_per_atom_of_its_element": {"Y 4d": 0.41, "Ni 3d": 0.58, "B 2p": 0.22, "C 2p": 0.17, "N 2p": 0.1}}, "structure": {"cell": {"a": 3.52, "c": 7.551}, "sites": [["Y", "1a", 0, 0, 0], ["Y", "1b", 0.5, 0.5, 0.3304], ["Ni", "2c", 0.5, 0, 0.6712], ["B", "1a", 0, 0, 0.5159], ["B", "1b", 0.5, 0.5, 0.823], ["C", "1a", 0, 0, 0.3177], ["N", "1b", 0.5, 0.5, 0.015]], "relaxed_in": "r²SCAN", "starting_structure": "a calculated one from the Open Quantum Materials Database"}, "ground_state": {"method": "r²SCAN", "program": "our DFT code", "energy_above_hull_meV_per_atom": 3, "magnetic_order": "none"}, "notes_on_the_results": {"notes": ["Within 1.5 eV of the Fermi level the density of states, per eV and atom and averaged over about 0.1 eV, is highest (0.98) at the lower end of that range. Within 1.5 eV of the Fermi level it is lowest (0.17) at −0.35 eV."]}, "run_times": {"this_property": ["Our DFT code, r²SCAN single point with density of states (8 atoms, 500 k-points, 3,249-point k-mesh for the density of states): 17 s on 16 vCPUs (AMD EPYC)."]}}